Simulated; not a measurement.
{"material": "Ta₂B on GaN(0001)", "family": "contacts to nitride semiconductors", "design": {"semiconductor": "GaN", "face": "(0001)", "contact": "Ta2B"}, "name": "Ta₂B on GaN(0001)", "semiconductor": "GaN", "semiconductor_face": "(0001)", "contact": "Ta2B", "contact_structure": "relaxed from COD 1511330", "contact_space_group": "I4/mcm", "spin": "none, so any magnetic order is left out", "terminating_element": null, "segregated_element": null, "method": "Periodic cells of alternating semiconductor and contact, each with two interfaces and its own orientation of the contact, which takes the strain. The learned potential PET-MAD chose each cell's endings and arrangement. Our DFT code then relaxed all but the semiconductor's middle in r²SCAN (PAW, 480 eV). A barrier joins r²SCAN's Fermi level to the bulk's HSE06 band edges through the electrostatic potential in that middle, with spin–orbit coupling in the valence edge. It is the named face's, and the interface energy is the mean of that face's and the opposite one's. The interface energy is against the bulk semiconductor and the strained contact, whose strain energy is the learned potential's, at the chemical potentials given, and against the pure element for any added atoms. A relaxation has settled once its forces are under 0.12 eV/Å and the next step promises under 0.03 eV, or once they are under 0.35 eV/Å and two steps have gained under 0.03 eV.", "check_against_measurements": {"summary": "This method failed its comparison with measurements on such contacts. Against published electron barriers of 13 contacts on GaN and AlN, it was 1.16 eV off (root mean square), though studies of n-type and p-type layers differ by more than that among themselves. Within one study, the difference between two contacts was 1.00 eV off, which is worse than the 0.42 eV of predicting none. AlGaN₂, BN, most compounds and interface energies are unchecked. That comparison came before the search was made to favour stoichiometric faces, and a rerun of most of its cases was still worse than predicting none. The calculated gaps of GaN and AlN are 3.15 and 5.61 eV, against a measured 3.43 (Liu et al., MRS Proceedings) and 6.02 (Physical Review B 82, 075208, 2010). So these values are this method's, and aren't known to be a real contact's.", "properties": {}}, "notes": ["with one cell, the barrier is that of the arrangement found, and another search could give a different one", "on this polar face the barrier is rough, as the potential's slope in the semiconductor's middle is followed in a straight line to the face", "every interface is clean and at 0 K; the search lets the outer 3 to 4 Å of each crystal mix, which for a reactive metal can take up most or all of the contact, as that may be only 11 Å thick", "the search is short and can miss the lowest arrangement, and the barriers have no image lowering or band bending", "the k-mesh is shifted to leave out the zone's centre, so states at a band's very edge aren't sampled; a negative barrier means that the Fermi level lies in the band, and its size is rough", "VASP supplied the band edges' small steps from the k-mesh to the true extrema, and the spin–orbit shift", "the search could add or remove outer atoms, so the element that meets the contact needn't be the one that usually ends this face"], "caution": "Some of these results are doubtful; see the notes after them.", "electron_barrier_eV": -0.37, "hole_barrier_eV": 3.52, "hse06_band_gap_eV": 3.15, "interface_energy_J_per_m2": 0.93, "values_are": "means over the cells", "cells_without_a_result": 0, "barrier_standard_error_eV": 0.27, "barrier_standard_error_is": "from the 0.27 eV by which such a contact's cells usually scatter", "chemical_potentials_against_the_elements_eV": {"Ga": -0.65, "N": -0.65, "Ta": -0.44, "B": -0.88}, "cells": [{"contact_face": "(100)", "contact_strains_percent": [-1.7, -4.6], "area_angstrom2": 52.8, "formula": "B16Ga48N55Ta36", "electron_barrier_eV": -0.37, "hole_barrier_eV": 3.52, "interface_energy_J_per_m2": 0.93, "rough_electron_barrier_at_the_opposite_face_eV": 0.91, "k_mesh": [6, 4, 1], "largest_force_eV_per_angstrom": 0.097, "relaxation_settled": true, "thickest_mixed_layer_angstrom": 0.6, "contact_atoms": 52, "contact_atoms_over_3.6_angstrom_from_the_semiconductors": 30, "structure_from_the_learned_potential": {"lattice_angstrom": [[0.0, 5.523, 0.0], [-9.565, 0.0, 0.0], [2.384, 1.839, 35.554]], "species": ["Ta", "Ta", "Ta", "Ta", "B", "B", "B", "B", "Ta", "N", "Ta", "Ta", "Ta", "Ta", "Ta", "N", "N", "N", "N", "N", "N", "Ga", "Ga", "Ga", "Ga", "Ga", "Ga", "N", "N", "N", "N", "N", "N", "Ga", "Ga", "Ga", "Ga", "Ga", "Ga", "N", "N", "N", "N", "N", "N", "Ga", "Ga", "Ga", "Ga", "Ga", "Ga", "N", "N", "N", "N", "N", "N", "Ga", "Ga", "Ga", "Ga", "Ga", "Ga", "N", "N", "N", "N", "N", "N", "Ga", "Ga", "Ga", "Ga", "Ga", "Ga", "N", "N", "N", "N", "N", "N", "Ga", "Ga", "Ga", "Ga", "Ga", "Ga", "N", "N", "N", "N", "N", "N", "Ga", "Ga", "Ga", "Ga", "Ga", "Ga", "N", "N", "N", "N", "N", "N", "Ga", "Ga", "Ga", "Ga", "Ga", "Ga", "N", "N", "N", "N", "N", "Ta", "Ta", "Ta", "N", "Ta", "Ta", "Ta", "B", "B", "B", "B", "Ta", "Ta", "Ta", "Ta", "Ta", "Ta", "Ta", "Ta", "B", "B", "B", "B", "Ta", "Ta", "Ta", "Ta", "Ta", "Ta", "Ta", "Ta", "B", "B", "B", "B", "Ta", "Ta", "Ta", "Ta"], "cartesian_positions_angstrom": [[-5.539, 0.57, -15.273], [-0.825, 0.57, -15.272], [-3.179, 2.285, -15.086], [-7.965, 2.137, -15.045], [-9.476, 4.009, -14.267], [-6.457, 4.005, -14.266], [-1.653, 4.228, -14.272], [-4.719, 4.237, -14.26], [-3.181, 5.478, -13.032], [-3.18, 1.947, -13.004], [-1.227, 2.55, -12.879], [-5.132, 2.55, -12.88], [-6.556, 0.133, -12.644], [-9.354, 0.141, -12.644], [-7.966, 3.112, -12.472], [-3.182, 5.464, -10.874], [-1.572, 2.753, -10.767], [-4.794, 2.753, -10.767], [-0.004, 0.017, -10.618], [-6.361, 0.016, -10.614], [-7.966, 2.799, -10.501], [-3.183, 1.815, -10.178], [-1.624, 4.576, -10.097], [-4.741, 4.575, -10.096], [-6.332, 1.866, -9.988], [-0.034, 1.866, -9.986], [-7.966, 4.662, -9.93], [-3.185, 1.829, -8.19], [-1.604, 4.597, -8.145], [-4.766, 4.596, -8.145], [-6.361, 1.845, -8.07], [-0.01, 1.845, -8.069], [-7.968, 4.62, -8.032], [-3.185, 0.009, -7.482], [-4.751, 2.762, -7.468], [-1.619, 2.763, -7.467], [-7.968, 2.758, -7.429], [-0.025, 5.522, -7.435], [-6.345, 5.522, -7.436], [-6.366, -0.002, -5.502], [-7.97, 2.758, -5.496], [-3.187, 0.004, -5.533], [-4.772, 2.764, -5.523], [-0.008, -0.002, -5.501], [-1.602, 2.764, -5.523], [-7.969, 4.604, -4.861], [-0.005, 1.844, -4.862], [-4.773, 4.602, -4.863], [-6.368, 1.843, -4.862], [-1.6, 4.602, -4.863], [-3.187, 1.839, -4.863], [-7.971, 4.602, -2.917], [0.0, 1.841, -2.917], [-4.783, 4.602, -2.917], [-6.377, 1.841, -2.917], [-1.594, 4.602, -2.917], [-3.188, 1.841, -2.917], [-6.377, 0.0, -2.277], [-7.971, 2.761, -2.277], [-3.188, 0.0, -2.277], [-4.783, 2.761, -2.277], [0.0, 0.0, -2.277], [-1.594, 2.761, -2.277], [-6.377, 0.0, -0.32], [-7.971, 2.761, -0.32], [-3.188, 0.0, -0.32], [-4.783, 2.761, -0.32], [0.0, 0.0, -0.32], [-1.594, 2.761, -0.32], [-7.971, 4.602, 0.32], [0.0, 1.841, 0.32], [-4.783, 4.602, 0.32], [-6.377, 1.841, 0.32], [-1.594, 4.602, 0.32], [-3.188, 1.841, 0.32], [-7.971, 4.602, 2.277], [0.0, 1.841, 2.277], [-4.783, 4.602, 2.277], [-6.377, 1.841, 2.277], [-1.594, 4.602, 2.277], [-3.188, 1.841, 2.277], [-6.377, 0.0, 2.917], [-7.971, 2.761, 2.917], [-3.188, 0.0, 2.917], [-4.783, 2.761, 2.917], [0.0, 0.0, 2.917], [-1.594, 2.761, 2.917], [-6.38, 0.0, 4.886], [-7.972, 2.753, 4.891], [-3.19, 0.001, 4.926], [-4.782, 2.762, 4.886], [0.0, -0.0, 4.886], [-1.598, 2.762, 4.885], [-7.972, 4.598, 5.493], [-0.008, 1.839, 5.502], [-4.806, 4.592, 5.486], [-6.371, 1.839, 5.503], [-1.573, 4.592, 5.486], [-3.19, 1.866, 5.492], [-7.974, 4.59, 7.457], [-0.036, 1.842, 7.465], [-6.348, 1.842, 7.466], [-1.59, 4.594, 7.504], [-3.193, 1.856, 7.508], [-4.794, 4.594, 7.506], [-3.192, 0.002, 7.802], [-7.975, 2.731, 8.023], [0.015, 5.529, 8.098], [-6.399, 5.53, 8.101], [-1.609, 2.767, 8.178], [-4.775, 2.767, 8.18], [-7.974, 2.58, 9.967], [-9.47, 0.036, 10.019], [-6.482, 0.039, 10.023], [-1.684, 2.816, 10.108], [-4.704, 2.819, 10.111], [-7.976, 4.383, 10.882], [-0.132, 1.923, 10.941], [-6.257, 1.924, 10.947], [-3.195, 5.44, 11.108], [-5.085, 4.781, 11.357], [-1.303, 4.786, 11.356], [-3.193, 1.983, 11.472], [-9.481, 3.365, 12.682], [-6.471, 3.366, 12.688], [-4.698, 3.157, 12.861], [-1.694, 3.158, 12.856], [-7.974, 5.171, 13.483], [-3.196, 5.028, 13.465], [-5.567, 1.251, 13.629], [-0.817, 1.253, 13.622], [-3.195, 2.335, 14.505], [-7.974, 2.371, 14.348], [-0.789, 4.213, 14.653], [-5.598, 4.212, 14.667], [-4.129, 0.432, 15.526], [-8.908, 0.485, 15.52], [-2.265, 0.433, 15.519], [-7.04, 0.483, 15.525], [-5.588, 2.235, 16.454], [-0.795, 2.242, 16.44], [-3.199, 4.056, 16.582], [-7.967, 4.067, 16.525], [-5.588, 5.116, 17.474], [-0.795, 5.122, 17.402], [-3.195, 1.397, 17.526], [-7.97, 1.412, 17.525], [-6.52, 3.175, 18.461], [-1.732, 3.205, 18.438], [-4.648, 3.174, 18.464], [-9.43, 3.209, 18.434], [-7.962, 4.989, 19.341], [-3.2, 4.99, 19.351], [-5.582, 1.278, 19.676], [-0.799, 1.303, 19.507]]}, "structure_relaxed_in_r2scan": {"lattice_angstrom": [[0.0, 5.523, 0.0], [-9.565, 0.0, 0.0], [2.394, 1.836, 35.609]], "species": ["Ta", "Ta", "Ta", "Ta", "B", "B", "B", "B", "Ta", "N", "Ta", "Ta", "Ta", "Ta", "Ta", "N", "N", "N", "N", "N", "N", "Ga", "Ga", "Ga", "Ga", "Ga", "Ga", "N", "N", "N", "N", "N", "N", "Ga", "Ga", "Ga", "Ga", "Ga", "Ga", "N", "N", "N", "N", "N", "N", "Ga", "Ga", "Ga", "Ga", "Ga", "Ga", "N", "N", "N", "N", "N", "N", "Ga", "Ga", "Ga", "Ga", "Ga", "Ga", "N", "N", "N", "N", "N", "N", "Ga", "Ga", "Ga", "Ga", "Ga", "Ga", "N", "N", "N", "N", "N", "N", "Ga", "Ga", "Ga", "Ga", "Ga", "Ga", "N", "N", "N", "N", "N", "N", "Ga", "Ga", "Ga", "Ga", "Ga", "Ga", "N", "N", "N", "N", "N", "N", "Ga", "Ga", "Ga", "Ga", "Ga", "Ga", "N", "N", "N", "N", "N", "Ta", "Ta", "Ta", "N", "Ta", "Ta", "Ta", "B", "B", "B", "B", "Ta", "Ta", "Ta", "Ta", "Ta", "Ta", "Ta", "Ta", "B", "B", "B", "B", "Ta", "Ta", "Ta", "Ta", "Ta", "Ta", "Ta", "Ta", "B", "B", "B", "B", "Ta", "Ta", "Ta", "Ta"], "cartesian_positions_angstrom": [[-5.557, 0.58, -15.249], [-0.832, 0.573, -15.248], [-3.189, 2.328, -15.063], [-7.98, 2.158, -14.994], [-9.449, 4.029, -14.276], [-6.502, 4.025, -14.281], [-1.679, 4.223, -14.29], [-4.714, 4.233, -14.285], [-3.195, 5.521, -13.047], [-3.19, 1.978, -12.98], [-1.173, 2.531, -12.964], [-5.202, 2.531, -12.961], [-6.58, 0.173, -12.638], [-9.331, 0.188, -12.648], [-7.969, 3.09, -12.399], [-3.187, 5.47, -10.866], [-1.566, 2.746, -10.769], [-4.81, 2.745, -10.767], [-0.014, 0.008, -10.611], [-6.36, 0.007, -10.6], [-7.971, 2.799, -10.435], [-3.187, 1.823, -10.222], [-1.63, 4.563, -10.123], [-4.742, 4.562, -10.12], [-6.324, 1.861, -10.002], [-0.053, 1.859, -10.004], [-7.972, 4.678, -9.923], [-3.188, 1.828, -8.186], [-1.605, 4.593, -8.135], [-4.77, 4.593, -8.133], [-6.363, 1.841, -8.05], [-0.013, 1.84, -8.051], [-7.971, 4.621, -8.009], [-3.187, 0.006, -7.503], [-4.752, 2.757, -7.483], [-1.624, 2.758, -7.484], [-7.971, 2.752, -7.445], [-0.032, 5.521, -7.444], [-6.345, 5.521, -7.444], [-6.367, -0.004, -5.491], [-7.971, 2.756, -5.489], [-3.188, 0.004, -5.528], [-4.771, 2.763, -5.515], [-0.01, -0.003, -5.491], [-1.605, 2.763, -5.516], [-7.971, 4.602, -4.875], [-0.008, 1.843, -4.877], [-4.772, 4.6, -4.877], [-6.368, 1.843, -4.877], [-1.604, 4.6, -4.876], [-3.188, 1.838, -4.877], [-7.971, 4.602, -2.917], [0.0, 1.841, -2.917], [-4.783, 4.602, -2.917], [-6.377, 1.841, -2.917], [-1.594, 4.602, -2.917], [-3.188, 1.841, -2.917], [-6.377, 0.0, -2.277], [-7.971, 2.761, -2.277], [-3.188, 0.0, -2.277], [-4.783, 2.761, -2.277], [0.0, 0.0, -2.277], [-1.594, 2.761, -2.277], [-6.377, 0.0, -0.32], [-7.971, 2.761, -0.32], [-3.188, 0.0, -0.32], [-4.783, 2.761, -0.32], [0.0, 0.0, -0.32], [-1.594, 2.761, -0.32], [-7.971, 4.602, 0.32], [0.0, 1.841, 0.32], [-4.783, 4.602, 0.32], [-6.377, 1.841, 0.32], [-1.594, 4.602, 0.32], [-3.188, 1.841, 0.32], [-7.971, 4.602, 2.277], [0.0, 1.841, 2.277], [-4.783, 4.602, 2.277], [-6.377, 1.841, 2.277], [-1.594, 4.602, 2.277], [-3.188, 1.841, 2.277], [-6.377, 0.0, 2.917], [-7.971, 2.761, 2.917], [-3.188, 0.0, 2.917], [-4.783, 2.761, 2.917], [0.0, 0.0, 2.917], [-1.594, 2.761, 2.917], [-6.376, 0.0, 4.873], [-7.971, 2.754, 4.874], [-3.189, 0.003, 4.898], [-4.781, 2.764, 4.875], [-0.001, 0.0, 4.873], [-1.597, 2.764, 4.875], [-7.971, 4.599, 5.505], [-0.006, 1.841, 5.516], [-4.798, 4.597, 5.503], [-6.371, 1.841, 5.516], [-1.579, 4.597, 5.503], [-3.189, 1.86, 5.506], [-7.972, 4.594, 7.444], [-0.029, 1.848, 7.459], [-6.349, 1.848, 7.459], [-1.59, 4.599, 7.49], [-3.189, 1.85, 7.489], [-4.787, 4.599, 7.49], [-3.188, 0.001, 7.884], [-7.972, 2.738, 8.057], [0.02, 5.532, 8.123], [-6.397, 5.532, 8.122], [-1.609, 2.767, 8.195], [-4.769, 2.767, 8.195], [-7.974, 2.615, 9.983], [-9.458, 0.046, 10.022], [-6.489, 0.044, 10.022], [-1.701, 2.805, 10.104], [-4.679, 2.806, 10.104], [-7.973, 4.404, 10.902], [-0.164, 1.934, 10.945], [-6.217, 1.935, 10.944], [-3.191, 5.452, 11.129], [-5.118, 4.833, 11.463], [-1.265, 4.833, 11.464], [-3.192, 1.974, 11.519], [-9.449, 3.353, 12.704], [-6.494, 3.351, 12.705], [-4.69, 3.157, 12.871], [-1.69, 3.157, 12.87], [-7.967, 5.143, 13.532], [-3.194, 5.002, 13.474], [-5.591, 1.244, 13.648], [-0.792, 1.241, 13.65], [-3.192, 2.309, 14.531], [-7.972, 2.37, 14.47], [-0.79, 4.191, 14.695], [-5.593, 4.186, 14.702], [-4.152, 0.435, 15.576], [-8.923, 0.485, 15.567], [-2.247, 0.433, 15.567], [-7.011, 0.484, 15.573], [-5.587, 2.238, 16.499], [-0.793, 2.242, 16.479], [-3.198, 4.058, 16.594], [-7.964, 4.089, 16.55], [-5.581, 5.093, 17.529], [-0.8, 5.114, 17.477], [-3.195, 1.405, 17.589], [-7.97, 1.41, 17.588], [-6.538, 3.185, 18.515], [-1.744, 3.211, 18.485], [-4.638, 3.179, 18.517], [-9.412, 3.216, 18.482], [-7.965, 4.995, 19.393], [-3.198, 4.993, 19.392], [-5.585, 1.298, 19.657], [-0.797, 1.322, 19.538]]}}], "notes_on_the_results": {"known_limit": "This design's search didn't favour stoichiometric faces.", "notes": ["in cell 1 the two interfaces together hold much more N than the semiconductor's formula gives, as the search could add and remove atoms; a real contact with less N to draw on could have another barrier", "the chemical potentials given are in the middle of the range that the two crystals allow; the search could add or remove atoms at those, as if from a reservoir, and the interface energy includes what that gained; had the two crystals been their only source, with pure elements left over, the same cells would give about 1.9 J/m², or less if those elements reacted in turn", "at electron barriers under 0.29 eV the Fermi level is inside r²SCAN's own conduction band, whose electrons may hold the barrier up"]}, "run_times": ["structure search with the learned potential PET-MAD, 4 runs (128 to 193 atoms): 487 to 943 s each on 16 vCPUs (AMD EPYC).", "r²SCAN relaxation in our DFT code (155 atoms): 189 s on 16 vCPUs (AMD EPYC).", "r²SCAN single point in our DFT code (155 atoms): 1,043 s on 16 vCPUs (AMD EPYC)."]}